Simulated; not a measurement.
{"formula": "SnTa2O6", "space_group": "C2/c", "property": "point defect", "of": {"defect": "interstitial H"}, "method": {"name": "DD-RSH-CAM supercell at one k-point, with the atoms held where r²SCAN left them after a search in PBEsol, and corrected for its size", "program": "VASP 6.6.1, with our DFT code for the band gap and the permittivities, and pydefect 0.10.1 for the correction", "known_error": "Hydrogen's levels were 0.13 eV from measured ones on average in eight semiconductors, though in wide gaps it came out deep where a shallow state is also seen."}, "notes": ["Charges from +1 to −1 were calculated, in a supercell of 72 atoms whose images lie 10.4 Å apart. There, at one mean-value k-point, away from Γ, VASP relaxed twelve defect structures with PBEsol, and then, with r²SCAN, the best at each charge that the defect held. A relaxation stops, often at its first step in the second functional, once it is predicted to gain under 4 meV more in the first or 8 meV in the second, and that gain is counted. One that runs out of steps may have up to 50 meV left. The size correction (after Kumagai and Oba) uses a static permittivity of 21 to 123 by axis.", "Only its likeliest places were calculated, so a lower one may have been missed. Only the nearest neighbours are listed, so longer bonds may be left out.", "The remaining notes are on the crystal's structure and ground state.", "The gap in r²SCAN is typically 20 to 30% too narrow, by our tests."], "caution": "Some of these results are doubtful; see the notes after them.", "values": {"host_band_gap_eV": 3.5, "stable_charges": [1, -1], "transition_levels": [{"charges": "+1/-1", "above_valence_band_eV": 2.77, "below_conduction_band_eV": 0.72}]}, "structure": {"cell": {"a": 17.264, "b": 4.87, "c": 5.556, "beta": 91.38}, "sites": [["Sn", "4e", 0, 0.2289, 0.25], ["Ta", "8f", 0.1699, 0.2434, 0.6635], ["O", "8f", 0.073, 0.08, 0.5945], ["O", "8f", 0.1442, 0.4594, 0.928], ["O", "8f", 0.2188, 0.062, 0.3515]], "relaxed_in": "r²SCAN", "starting_structure": "a calculated one from the Materials Project"}, "ground_state": {"method": "r²SCAN", "program": "our DFT code", "energy_above_hull_meV_per_atom": 0, "magnetic_order": "none"}, "notes_on_the_results": {"notes": ["VASP then ran DD-RSH-CAM on four of the defect's structures and on the perfect cell, with the atoms held. Those are the states that were stable in r²SCAN or might become so, and the hybrid hasn't tested any other charge. The valence-band top is the perfect cell's highest level, moved by r²SCAN's step from its k-point to the true top, and the gap of 3.5 eV is DD-RSH-CAM's by our DFT code. These values leave out spin–orbit coupling, which narrows the ground state's gap by 0.05 eV. DD-RSH-CAM's share of exact exchange falls from 100% at short range to 18% at long range, which is the inverse of the crystal's electronic permittivity, and is half way between at 0.4 Å. Where a band edge is made of d levels whose shell isn't full, DD-RSH-CAM's gap can be far too wide: by 1 to 3 eV in the monoxides from MnO to NiO (Liu et al., 2020, J. Phys.: Condens. Matter 32, 015502). In our tests it is 0.7 eV too wide in TiO₂, whose shell is empty, and in LiCoO₂, whose cobalt has no moment, it is 6.5 eV where HSE06 gives 4.2.", "As the Fermi level rises through the gap, the defect's charge goes from +1 to −1. (+1/−1) lies 2.77 eV above the valence-band top and 0.72 eV below the conduction-band bottom. It takes more than one electron at once (negative U), and there the charge 0 lies 0.49 eV higher.", "Counting from the valence-band top, the study from r²SCAN's energies, in HSE06's gap of 3.0 eV, has (+1/−1) at 2.39 eV. That puts (+1/−1) 0.65 eV below HSE06's conduction-band bottom.", "At a charge of +1, it has 1 O at 1.02 Å. At a charge of −1, it has 1 Ta at 1.75 Å and 1 O at 2.11 Å, and one O atom has moved 0.7 Å away from it.", "At a charge of 0, DD-RSH-CAM leaves a force of 2.4 eV/Å, net of any in the perfect cell, on an atom of a localised state that misses being stable by 0.49 eV, so that state might gain up to some tenths of an eV by relaxing.", "The remaining notes are on the crystal's structure and ground state.", "The crystal's relaxation began in space group Cc with 18 atoms in the primitive cell, and ended within 0.03 Å of the higher symmetry of space group C2/c."]}, "run_times": {"this_property": ["Our DFT code, r²SCAN DFPT permittivity and Born charges with their ground state (18 atoms, 72 k-points, further k-points of its own for the field's response): 17 s on 16 vCPUs (AMD EPYC).", "Our DFT code, RPA@r²SCAN dielectric matrix at one q-point with its ground state (18 atoms, 6 k-points, 974 empty bands, 150 eV screening cutoff): 24 s on 16 vCPUs (AMD EPYC).", "Our DFT code, DD-RSH-CAM single point (18 atoms, 36 k-points): 48 s on 16 vCPUs (AMD EPYC).", "Our DFT code, DD-RSH-CAM's screened stand-in single point with band energies (18 atoms, 36 k-points, bands at 3 k-points): 75 s on 16 vCPUs (AMD EPYC).", "Our DFT code, r²SCAN single point (18 atoms, 36 k-points): 8 s on 4 vCPUs (AMD EPYC).", "Our DFT code, HSE06 single point with band energies (18 atoms, 36 k-points, bands at 3 k-points): 67 s on 16 vCPUs (AMD EPYC).", "Our DFT code, r²SCAN single point with band energies (18 atoms, 100 k-points, bands at 4 k-points): 13 s on 4 vCPUs (AMD EPYC).", "Our DFT code, r²SCAN DFPT Γ-point phonons, permittivity and Born charges with their ground state (18 atoms, 72 k-points, further k-points of its own for the field's response): 49 s on 16 vCPUs (AMD EPYC).", "pydefect, finite-size charge corrections, 17 runs: 2 to 4 s each on 4 vCPUs (AMD EPYC), summing to 52 s.", "Its runs, timed or not, include those on the perfect crystal, and the semilocal search for the defect's structures."]}}